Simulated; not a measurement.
{"series": "Ions by the loss of OMe from AsHₙ(OMe), in the gas", "what_changes": "the number of H ligands, n", "about": "These values are gathered from the members' own records, and the series may have further members that aren't given here. A pair of members is compared in the methods that have both. The methods disagree on it if two put it in opposite orders, each by more than any stated margin, and it's otherwise too close to tell if one is within that margin. Signs are counted likewise. A percentage is null where the mean size is within the margin. Agreement between methods doesn't show that they're right.", "quantities": [{"quantity": "the threshold at 0 K of dissociative attachment, with the electron on what is lost, in eV", "methods_and_checks": ["A threshold is the least energy that an electron has to bring for the parts at rest, with no barrier or resonance calculated, and a negative one means that the step gives out energy. Single points in PySCF, in a triple-zeta basis with diffuse functions (quadruple zeta for CCSD(T)), on ωB97X-D3(BJ) structures, with a shared spin–orbit shift and, unless the value is vertical, zero-point energy. A member may never have been made. Each ion has the lowest form that any start reached. Other isomers weren't searched for, and may lie lower. Thresholds of attachment aren't checked against measurements."], "members": [{"member": "e⁻ + As(OMe) → As + OCH3⁻", "ωB97M-V": 1.22, "PBE0-D3(BJ)": 1.25, "r²SCAN-D4": 1.26, "B2GP-PLYP-D3(BJ)": 1.23, "CCSD(T)": 1.11}, {"member": "e⁻ + AsH(OMe) → AsH + OCH3⁻", "ωB97M-V": 1.3, "PBE0-D3(BJ)": 1.29, "r²SCAN-D4": 1.26, "B2GP-PLYP-D3(BJ)": 1.31, "CCSD(T)": 1.25}, {"member": "e⁻ + AsH2(OMe) → AsH2 + OCH3⁻", "ωB97M-V": 1.31, "PBE0-D3(BJ)": 1.28, "r²SCAN-D4": 1.2, "B2GP-PLYP-D3(BJ)": 1.33, "CCSD(T)": 1.33}], "agreement": {"margin": 0.05, "all methods": {"on_each_member's_sign": {"agree": 3, "disagree": 0}, "on_each_pair's_order": {"agree": 0, "disagree": 2, "too_close_to_tell": 1}}, "PBE0-D3(BJ) against ωB97M-V": {"on_each_member's_sign": {"agree": 3, "disagree": 0}, "on_each_pair's_order": {"agree": 0, "disagree": 0, "too_close_to_tell": 3}, "mean_difference": -0.00333, "mean_absolute_difference_as_percent_of_the_mean_size": 1.8, "mean_absolute_difference_in_changes_between_members_as_percent_of_their_mean_size": 66.7}, "r²SCAN-D4 against ωB97M-V": {"on_each_member's_sign": {"agree": 3, "disagree": 0}, "on_each_pair's_order": {"agree": 0, "disagree": 1, "too_close_to_tell": 2}, "mean_difference": -0.0367, "mean_absolute_difference_as_percent_of_the_mean_size": 5.0, "mean_absolute_difference_in_changes_between_members_as_percent_of_their_mean_size": 166.7}, "B2GP-PLYP-D3(BJ) against ωB97M-V": {"on_each_member's_sign": {"agree": 3, "disagree": 0}, "on_each_pair's_order": {"agree": 2, "disagree": 0, "too_close_to_tell": 1}, "mean_difference": 0.0133, "mean_absolute_difference_as_percent_of_the_mean_size": 1.0, "mean_absolute_difference_in_changes_between_members_as_percent_of_their_mean_size": 11.1}, "CCSD(T) against ωB97M-V": {"on_each_member's_sign": {"agree": 3, "disagree": 0}, "on_each_pair's_order": {"agree": 2, "disagree": 0, "too_close_to_tell": 1}, "mean_difference": -0.0467, "mean_absolute_difference_as_percent_of_the_mean_size": 4.7, "mean_absolute_difference_in_changes_between_members_as_percent_of_their_mean_size": 144.4}}}, {"quantity": "the threshold at 0 K of dissociative ionisation, in eV", "methods_and_checks": ["A threshold is the least energy that an electron has to bring for the parts at rest, with no barrier or resonance calculated, and a negative one means that the step gives out energy. Single points in PySCF, in a triple-zeta basis with diffuse functions (quadruple zeta for CCSD(T)), on ωB97X-D3(BJ) structures, with a shared spin–orbit shift and, unless the value is vertical, zero-point energy. A member may never have been made. Each ion has the lowest form that any start reached. Other isomers weren't searched for, and may lie lower. The check that follows covers only the members that are marked as within it. On 16 measured thresholds of dissociative ionisation (of halomethanes, three hydrides and three carbonyls), ωB97M-V is off by a mean of 0.25 eV (2.1%), which passes the limit of 3% that was set beforehand, as do its trends."], "members": [{"member": "e⁻ + As(OMe) → As⁺ + OCH3 + 2 e⁻", "note": "One determinant may give only part of the spin–orbit lowering of the free As⁺, so thresholds that produce it may be too high.", "ωB97M-V": 12.29, "PBE0-D3(BJ)": 12.45, "r²SCAN-D4": 12.62, "B2GP-PLYP-D3(BJ)": 12.41, "CCSD(T)": 12.45}, {"member": "e⁻ + AsH(OMe) → AsH⁺ + OCH3 + 2 e⁻", "ωB97M-V": 12.19, "PBE0-D3(BJ)": 12.3, "r²SCAN-D4": 12.44, "B2GP-PLYP-D3(BJ)": 12.29, "CCSD(T)": 12.34}, {"member": "e⁻ + AsH2(OMe) → AsH2⁺ + OCH3 + 2 e⁻", "ωB97M-V": 12.08, "PBE0-D3(BJ)": 12.15, "r²SCAN-D4": 12.26, "B2GP-PLYP-D3(BJ)": 12.18, "CCSD(T)": 12.22}], "agreement": {"margin": 0.05, "all methods": {"on_each_member's_sign": {"agree": 3, "disagree": 0}, "on_each_pair's_order": {"agree": 3, "disagree": 0}}, "PBE0-D3(BJ) against ωB97M-V": {"on_each_member's_sign": {"agree": 3, "disagree": 0}, "on_each_pair's_order": {"agree": 3, "disagree": 0}, "mean_difference": 0.113, "mean_absolute_difference_as_percent_of_the_mean_size": 0.9, "mean_absolute_difference_in_changes_between_members_as_percent_of_their_mean_size": 42.9}, "r²SCAN-D4 against ωB97M-V": {"on_each_member's_sign": {"agree": 3, "disagree": 0}, "on_each_pair's_order": {"agree": 3, "disagree": 0}, "mean_difference": 0.253, "mean_absolute_difference_as_percent_of_the_mean_size": 2.1, "mean_absolute_difference_in_changes_between_members_as_percent_of_their_mean_size": 71.4}, "B2GP-PLYP-D3(BJ) against ωB97M-V": {"on_each_member's_sign": {"agree": 3, "disagree": 0}, "on_each_pair's_order": {"agree": 3, "disagree": 0}, "mean_difference": 0.107, "mean_absolute_difference_as_percent_of_the_mean_size": 0.9, "mean_absolute_difference_in_changes_between_members_as_percent_of_their_mean_size": 9.5}, "CCSD(T) against ωB97M-V": {"on_each_member's_sign": {"agree": 3, "disagree": 0}, "on_each_pair's_order": {"agree": 3, "disagree": 0}, "mean_difference": 0.15, "mean_absolute_difference_as_percent_of_the_mean_size": 1.2, "mean_absolute_difference_in_changes_between_members_as_percent_of_their_mean_size": 9.5}}}, {"quantity": "the threshold at 0 K of dissociative attachment, with the electron on what remains, in eV", "methods_and_checks": ["A threshold is the least energy that an electron has to bring for the parts at rest, with no barrier or resonance calculated, and a negative one means that the step gives out energy. Single points in PySCF, in a triple-zeta basis with diffuse functions (quadruple zeta for CCSD(T)), on ωB97X-D3(BJ) structures, with a shared spin–orbit shift and, unless the value is vertical, zero-point energy. A member may never have been made. Each ion has the lowest form that any start reached. Other isomers weren't searched for, and may lie lower. Thresholds of attachment aren't checked against measurements."], "members": [{"member": "e⁻ + As(OMe) → As⁻ + OCH3", "ωB97M-V": 1.89, "PBE0-D3(BJ)": 1.84, "r²SCAN-D4": 1.8, "B2GP-PLYP-D3(BJ)": 2.02, "CCSD(T)": 1.93}, {"member": "e⁻ + AsH(OMe) → AsH⁻ + OCH3", "ωB97M-V": 1.71, "PBE0-D3(BJ)": 1.64, "r²SCAN-D4": 1.6, "B2GP-PLYP-D3(BJ)": 1.83, "CCSD(T)": 1.76}, {"member": "e⁻ + AsH2(OMe) → AsH2⁻ + OCH3", "ωB97M-V": 1.58, "PBE0-D3(BJ)": 1.49, "r²SCAN-D4": 1.43, "B2GP-PLYP-D3(BJ)": 1.7, "CCSD(T)": 1.65}], "agreement": {"margin": 0.05, "all methods": {"on_each_member's_sign": {"agree": 3, "disagree": 0}, "on_each_pair's_order": {"agree": 3, "disagree": 0}}, "PBE0-D3(BJ) against ωB97M-V": {"on_each_member's_sign": {"agree": 3, "disagree": 0}, "on_each_pair's_order": {"agree": 3, "disagree": 0}, "mean_difference": -0.07, "mean_absolute_difference_as_percent_of_the_mean_size": 4.1, "mean_absolute_difference_in_changes_between_members_as_percent_of_their_mean_size": 12.9}, "r²SCAN-D4 against ωB97M-V": {"on_each_member's_sign": {"agree": 3, "disagree": 0}, "on_each_pair's_order": {"agree": 3, "disagree": 0}, "mean_difference": -0.117, "mean_absolute_difference_as_percent_of_the_mean_size": 6.8, "mean_absolute_difference_in_changes_between_members_as_percent_of_their_mean_size": 19.4}, "B2GP-PLYP-D3(BJ) against ωB97M-V": {"on_each_member's_sign": {"agree": 3, "disagree": 0}, "on_each_pair's_order": {"agree": 3, "disagree": 0}, "mean_difference": 0.123, "mean_absolute_difference_as_percent_of_the_mean_size": 7.1, "mean_absolute_difference_in_changes_between_members_as_percent_of_their_mean_size": 3.2}, "CCSD(T) against ωB97M-V": {"on_each_member's_sign": {"agree": 3, "disagree": 0}, "on_each_pair's_order": {"agree": 3, "disagree": 0}, "mean_difference": 0.0533, "mean_absolute_difference_as_percent_of_the_mean_size": 3.1, "mean_absolute_difference_in_changes_between_members_as_percent_of_their_mean_size": 9.7}}}]}